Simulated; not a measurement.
{"material": "amorphous Hf₀.₇Si₀.₃O₂ on 4H-SiC", "family": "amorphous insulators on GaN and silicon carbide", "design": {"channel": "4H-SiC", "host": "Hf", "guest": "Si", "share": 0.3, "nitrogen": 0}, "what": "band alignment of amorphous Hf₀.₇Si₀.₃O₂ on 4H-SiC(0001)", "method": "The line-up is the mean of 10 stacks in r²SCAN, and the insulator's edges are the median of 6 vibrating cells in dielectric-dependent PBE0. All were quenched with the learned potential PET-MAD. The channel's edges are HSE06's, with spin–orbit coupling. The code is our DFT code, but for the channel's lattice and spin–orbit shift and the permittivity, which are VASP's. The interfaces are abrupt, with no interlayer. A stack has a gap if r²SCAN gives it over 0.3 eV at its one k-point. The others are averaged in, and the barriers are unsound if they are the majority. The optical permittivity is from r²SCAN in VASP.", "check_against_measurements": {"summary": "Barriers for holes were compared with 18 photoemission values from three groups, mostly of simple oxides on GaN. A change of insulator within one group's values was 0.63 eV off, against 1.03 eV for predicting no change, but among the metal oxides alone it was hardly better than predicting no change. Barriers for electrons failed the same check (1.6 eV off, no better than no change), and oxynitrides, the interface's own dipole and the other properties are unchecked.", "properties": {"barrier for holes": {"bar": "missed, with an error in a change of 0.63 eV, where 0.5 was allowed and predicting no change gives 1.03", "least_change_taken_as_resolved": "0.65 eV"}}, "failed": {"barrier for electrons": "an error in a change of 1.63 eV, against a bar of 0.50 and 1.60 for predicting no change"}}, "known_limit": "Against 12 measured cases on GaN and SiC, ten of this method's conduction edges were within about 0.8 eV, as often high as low. MgO's was about 3 eV too low, and that of an oxide of Al and Ti 1.5 eV too high. So a change in the barrier for electrons between insulators was no better than predicting none.", "caveats": ["By our own rule, a cell is partly crystallised if its cations' strongest Bragg peak is over half a perfect crystal's. Glassy ones have 0.15 to 0.4 of it, and some lie between.", "The hybrid's gaps of these glasses can miss those of real films by about 2 eV either way. Silica's is 9.9 eV against a measured 8.9 (Afanas'ev and Stesmans, 2000), and MgO's barriers on GaN are 2.3 eV for holes and 0.1 for electrons, against a measured 1.2 and 2.8 (Supardan and colleagues, 2019)."], "against_photoemission": "This very pair wasn't compared. In the check's HfO₂ on 4H-SiC, the insulator's conduction edge over the channel's valence edge is 0.23 eV above one group's measured value, and the barrier for holes is 0.57 eV above one group's measured value. This design may miss by another amount.", "percent_of_stacks_with_a_gap": 100.0, "channel_gap_ev": 3.137, "values": {"electron_barrier_ev": 1.307, "hole_barrier_ev": 2.458, "insulator_gap_ev": 6.901, "density_g_cm3": 6.655, "optical_permittivity": 3.374}, "standard_errors_of_sampling": {"electron_barrier_ev": 0.146, "hole_barrier_ev": 0.121, "insulator_gap_ev": 0.099, "density_g_cm3": 0.084, "optical_permittivity": 0.043}, "partly_crystallised_but_counted_with_the_rest": {"stacks": "0 of 10", "cells_of_the_glass": "0 of 6"}, "definitions": "The barrier for holes is the channel's valence edge less the insulator's, and that for electrons is the insulator's conduction edge less the channel's. By our own rule, the glass's valence edge passes over one filled level for every 20 anions, which in oxides usually puts it 0.2 to 0.7 eV under the highest, and with nitrogen can put it further. Its conduction edge passes over up to as many empty levels that are spread over fewer than ten atoms.", "run_times": ["r²SCAN and HSE06 on the channel's crystal in our DFT code (8 atoms): 8 s on 16 vCPUs (Intel Xeon).", "melt, quench and vibrations of the glass with PET-MAD, 6 runs (102 atoms): 1,969 to 2,621 s each on 4 vCPUs (AMD EPYC).", "r²SCAN relaxation of the glass in our DFT code, 6 runs (102 atoms): 174 to 953 s each on 16 vCPUs (AMD EPYC, Intel Xeon).", "levels of the glass in our DFT code, once with HSE06 and twice with dielectric-dependent PBE0, 6 runs (102 atoms): 341 to 704 s each on 16 vCPUs (AMD EPYC, Intel Xeon).", "melt and quench of the insulator on the channel with PET-MAD, 10 runs (279 atoms): 894 to 1,581 s each on 16 vCPUs (AMD EPYC, Intel Xeon).", "r²SCAN relaxation of the stack in our DFT code, 10 runs (375 atoms): 176 to 565 s each on 16 vCPUs (AMD EPYC, Intel Xeon)."]}